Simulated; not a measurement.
{"formula": "Na2Pb3S4", "space_group": "C2/m", "property": "Bader charges", "method": {"name": "r²SCAN+rVV10, with Bader's analysis of the density", "program": "our DFT code", "known_error": "In our tests on over 100 crystals, our DFT code's and VASP's mean charges of an element differed by 0.01 e in the median, and by about 0.3 e at most, in perchlorates, where our DFT code's match a calculation with all the electrons."}, "notes": ["Sites are numbered by element in the order of the structure's list, and are given only where an element's atoms differ by 0.05 e or more.", "A Bader charge is not an oxidation state: in a salt it's usually smaller, and in an alloy it also counts how the atoms share the space.", "Our own script averages the atoms' charges, and gives any maximum of the density on a bond between two like atoms of a non-metal or metalloid to those atoms.", "The values leave out spin–orbit coupling.", "The remaining notes are on the crystal's structure and ground state.", "Without spin–orbit coupling, the gap in r²SCAN+rVV10 of a compound of Pb, Bi or Po can be far wider than the real one, as it is in PbTe and Bi₂Te₃.", "With spin–orbit coupling a gap in r²SCAN+rVV10 is usually too narrow, so it needn't be nearer the real one than the gap without."], "structure": {"cell": {"a": 13.83, "b": 4.224, "c": 10.797, "beta": 129.23}, "sites": [["Na", "4i", 0.3655, 0, 0.6401], ["Pb", "2a", 0, 0, 0], ["Pb", "4i", 0.175, 0, 0.7804], ["S", "4i", 0.245, 0, 0.3205], ["S", "4i", 0.395, 0, 0.0795]], "relaxed_in": "r²SCAN+rVV10", "starting_structure": "a calculated one from the Alexandria database"}, "values": {"mean_charges_e": {"Na": 0.84, "Pb": 1.01, "S": -1.18}, "charges_of_unlike_sites_e": {"S1": -1.26, "S2": -1.1}, "mean_basin_volumes_Å3": {"Na": 10.3, "Pb": 28.9, "S": 34.2}}, "ground_state": {"method": "r²SCAN+rVV10", "program": "our DFT code", "energy_above_hull_meV_per_atom": 40, "magnetic_order": "none"}, "run_times": {"this_property": ["Our DFT code, r²SCAN+rVV10 single point with Bader charges (9 atoms, 180 k-points): 8 s on 16 vCPUs (Intel Xeon)."]}}